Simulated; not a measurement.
{"formula": "TaCrCo", "space_group": "Amm2", "property": "plasma frequency and Fermi velocity", "method": {"name": "r²SCAN", "program": "The DFT code and BoltzTraP2 26.3.1", "known_error": "In our tests on 28 metals, its plasma frequencies missed the measured ones by 13% in the median and were mostly too high, most of all in the magnets Fe and FeSn, at 1.7 and 2.6 times the measured."}, "notes": ["BoltzTraP2 interpolated the bands from 616 irreducible k-points. The sums over the Fermi surface are at 300 K, without spin–orbit coupling. The plasma frequency is Drude's, unscreened. All electrons are taken to have one mean free path λ, which isn't calculated. Correlations that make electrons heavier are left out.", "These are the figures of the magnetic order that is given, and can change much with that order.", "The remaining notes are on the crystal's structure and ground state.", "r²SCAN puts the magnetic metals Cr, Fe and Co too low in energy beside many of their compounds, so one that has been made can seem unstable, most of all where that element is among its competing phases.", "r²SCAN can give a metal moments that are too large, or that the real one lacks, and can choose the wrong order."], "caution": "The crystal's structure or ground state is in some doubt; see the notes after the results.", "values": {"plasma_frequency_eV": 2.29, "rms_fermi_velocity_1e5_m_per_s": 1.6, "resistivity_times_mean_free_path_1e-16_ohm_m2": 16.8, "lowest_plasma_frequency_eV": 2.21, "highest_plasma_frequency_eV": 2.34, "resistivity_times_mean_free_path_along_best_axis_1e-16_ohm_m2": 16.5, "resistivity_times_mean_free_path_along_worst_axis_1e-16_ohm_m2": 17.2, "spin_polarisation_of_current_percent": 8}, "structure": {"cell": {"a": 7.962, "b": 4.804, "c": 8.283}, "sites": [["Ta", "4c", 0.1897, 0, 0], ["Ta", "4c", 0.3161, 0, 0.3332], ["Cr", "2a", 0, 0, 0.4951], ["Cr", "2b", 0.5, 0, 0.829], ["Cr", "4d", 0, 0.244, 0.2512], ["Co", "4c", 0.2505, 0, 0.6654], ["Co", "4e", 0.5, 0.2446, 0.0789]], "relaxed_in": "r²SCAN", "starting_structure": "a calculated one from the Materials Project"}, "ground_state": {"method": "r²SCAN", "program": "dft", "energy_above_hull_meV_per_atom": 111, "magnetic_order": "ferromagnetic", "kind_of_order_is_decided_in_this_method": false}, "notes_on_the_results": {"notes": ["The plasma frequency is 2.34 eV along c, 2.32 along b and 2.21 along a, with a root mean square of 2.29.", "The resistivity times λ is 16.5 × 10⁻¹⁶ Ω m² along b, 16.7 along c and 17.2 along a, with a harmonic mean of 16.8.", "The mean plasma frequency is 1.68 eV for the majority spin and 1.55 eV for the minority spin, which add in squares. In these sums the two spins have 0.40 and 0.65 states per eV and atom, with root-mean-square velocities of 1.90 and 1.37 × 10⁵ m/s. With one relaxation time, the current's spin polarisation is 8%, in favour of the majority spin.", "The remaining notes are on the crystal's structure and ground state.", "The magnetic order is undecided, since the lowest states are too close to rank with confidence."]}, "run_times": {"this_property": ["r²SCAN single point with band energies, 6 runs (12 atoms, 576 k-points, spin-polarised): from 52 s (bands at 93 k-points) to 88 s (bands at 320 k-points) on 16 vCPUs (AMD EPYC), summing to 7.4 min.", "BoltzTraP2, band interpolation and Boltzmann transport, 3 runs (12 atoms, 20 bands): from 8 s (93 irreducible k-points) to 12 s (616 irreducible k-points) on 4 vCPUs (AMD EPYC), summing to 29 s.", "Together these used 2.0 vCPU-hours."]}}